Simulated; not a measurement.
{"formula": "PdCuSb2", "space_group": "P-3m1", "property": "orbital make-up of the electronic states", "method": {"name": "r²SCAN, with Löwdin's projections of the states", "program": "our DFT code", "known_error": "In our tests on 61 crystals, our DFT code and VASP agreed within 0.05 eV on a centre and 1 point on a share nine times in ten, but another choice of orbitals often changes a share by 10 to 60% of itself, and typically moves a centre by 0.1 eV, or by 0.3 for an early metal's d and 0.7 for a metal's p."}, "notes": ["Our DFT code projects the states on free atoms' orbitals, made orthogonal by Löwdin's method, and our own script averages over energy, so counts and shares are approximate.", "A shell's centre is the mean energy of the middle 80% of its filled states, over all its element's atoms, and its marks are the means around their 10% and 90% points. Its count includes its share of the bonds, so a formally empty shell has one too.", "Energies are from the Fermi level, and states are counted down to −12 eV, or −17 for Sb 5s and Sb 5p. A shell may have gaps between its marks, so its centre is a mean and needn't be a level. Weight in a distant band can pull a mark far out, and the centre too.", "Densities of states are of both spins, and are converged to about 5%, except beside narrow peaks and in dips. Those at the Fermi level are averaged over about 0.1 eV, so beside a steep edge they take in its tail.", "The rest of the states lies in shells that aren't named, such as most elements' outer s, or in no orbital, as between the atoms. Most metals' empty p shells aren't projected on, so their neighbours' counts and shares take in part of that weight.", "These states are calculated without spin–orbit coupling, which would split Sb 5p."], "values": {"filled_shells": {"Pd 4d": {"electrons_per_atom": 9.3, "centre_eV": -3.75, "lower_mark_eV": -5.4, "upper_mark_eV": -2.0}, "Cu 3d": {"electrons_per_atom": 9.7, "centre_eV": -3.27, "lower_mark_eV": -4.4, "upper_mark_eV": -2.2}, "Sb 5s": {"electrons_per_atom": 1.8, "centre_eV": -9.41, "lower_mark_eV": -11.3, "upper_mark_eV": -2.8}, "Sb 5p": {"electrons_per_atom": 3.4, "centre_eV": -3.5, "lower_mark_eV": -6.3, "upper_mark_eV": -0.7}}, "states_at_the_fermi_level_per_eV_per_atom": 0.4, "mean_states_per_eV_per_atom_in_ranges_from_the_fermi_level": {"−1.5 to 0 eV": 0.48, "−0.3 to 0 eV": 0.42, "0 to 0.3 eV": 0.36, "0 to 1.5 eV": 0.38}, "shares_at_the_fermi_level_percent": {"Sb 5p": 61, "Pd 4d": 13, "Cu 3d": 9, "Sb 5s": 9, "the rest": 9}, "states_at_the_fermi_level_per_eV_per_atom_of_its_element": {"Pd 4d": 0.21, "Cu 3d": 0.14, "Sb 5s": 0.069, "Sb 5p": 0.49}}, "structure": {"cell": {"a": 4.184, "c": 5.286}, "sites": [["Pd", "1a", 0, 0, 0], ["Cu", "1b", 0, 0, 0.5], ["Sb", "2d", "1/3", "2/3", 0.2483]], "relaxed_in": "r²SCAN", "starting_structure": "a calculated one, made by putting other elements into a structure from the Materials Project or the Crystallography Open Database and relaxing it with the learned potential PET-OMat"}, "ground_state": {"method": "r²SCAN", "program": "our DFT code", "energy_above_hull_meV_per_atom": 45, "magnetic_order": "none"}, "notes_on_the_results": {"notes": ["Within 1.5 eV of the Fermi level the density of states, per eV and atom and averaged over about 0.1 eV, is highest (0.59) at −1.10 eV. Within 1.5 eV of the Fermi level it is lowest (0.26) at +0.45 eV."]}, "run_times": {"this_property": ["Our DFT code, r²SCAN single point with density of states (4 atoms, 700 k-points, 4,212-point k-mesh for the density of states): 28 s on 4 vCPUs (AMD EPYC)."]}}